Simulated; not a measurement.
{"step": "Co(CO)(NO)* → Co(NO)* + CO*", "covered_by": "O*, 10 in the cell, or 11.0 a nm²", "face": "CoAl(110)", "about": "Part of a network of reactions for the thermal atomic layer deposition of CoAl on itself. The slab was cut from the crystal at rev-vdW-DF2's lattice (a = 2.839 Å), and is 6.2 Å thick, with its lowest 50% of atoms held and Al and Co outermost. It's the face that NiAl and RhAl have lowest in rev-vdW-DF2, and its surface energy is 5% above that of CoAl's own lowest, (210), at the middle of the film's range of chemical potentials. In rev-vdW-DF2's tests of this slab with Cl, CO and an adatom, a finer k-mesh than the energies' moved an energy of adsorption by up to 0.02 eV (0.8%), a wider cell (where the site was the same) by 0.006 eV (0.3%), and more held layers by 0.04 eV (1.9%), where the percentages are of those energies' mean size. The clean slab has no moment in rev-vdW-DF2, but r²SCAN+rVV10 has a magnetic state that is 41 meV an atom lower, which isn't used.", "method": "Plane-wave PAW DFT in our DFT code. rev-vdW-DF2 made the structures and vibrations, from starts that learned potentials proposed, and r²SCAN+rVV10, optB88-vdW and RPBE are single points on those structures. optB88-vdW is close kin to rev-vdW-DF2, so their agreement shows little. RPBE has no dispersion, so it binds large fragments too weakly, to the slab and to each other. A star marks what is adsorbed. Energies are electronic, with no zero-point energy unless they say so. PET-MAD ran with D3 dispersion. The slab is Al32Co32, with its lowest 32 atoms held, in a cell of 0.91 nm² by 25 Å, with a dipole correction. Its k-mesh is 2×2 shifted for structures and 3×3 shifted for energies, which are extrapolated from a Gaussian smearing of 0.2 eV. Each energy had a search for lower electronic states. rev-vdW-DF2's also tested for a magnet, and the other methods have spin only where it found one. In a bond or a structure the slab's atoms are marked (s) and the layer's (l), and z is from the slab's highest atom under the layer alone. Atoms count as bonded within 1.22 times the sum of their covalent radii plus 0.1 Å, and hollows of different stacking aren't told apart. Wavenumbers are with the slab held still, so by the reduced mass the stretch of a bond to one of its atoms is too low, by up to about half where that atom is much the lighter. The layer is held still too, so the stretch of a heavy atom's bond to one of its light atoms can be several times too low. The layer's copies are spectators, and whatever the equation names is added to them. Every structure has that same count, which stay whole on the slab but are arranged anew, and its energy is taken against the layer alone, as its own search arranged it, which needn't be the lowest way. What is added can squeeze the spectators into the rest of a small cell, which can cost more than on a wide face at this coverage. Only a metal atom that is added, bare or in a complex, may bond to spectators, and not if one of its ligands is their like. Any other bond to one counts as another species, and so as another step. Whether such a layer would form, or last at a process's temperature, isn't tested here. Each reactant and product is at its lowest found, in a cell of its own with the whole layer.", "the_layer_alone_in_rev-vdW-DF2": {"copies_by_their_bonds": {"O to 2 Al and 1 Co": 8, "O to 2 Al and 2 Co": 2}}, "search": "The learned potential PET-MAD began 18 scans and 40 guesses with the bonds half made, tried tops in 80 further arrangements of the spectators, and refined the lowest. DFT tried 4 of its lowest paths, and a lower one may exist. Moves between sites, of the spectators too, are taken to be faster than the step.", "known_errors": ["Against 15 barriers of small molecules on Ru, Rh, Ir and NiAl, derived from measurements (three are those of functionals that match molecular beams, one of them RPBE), the mean absolute error was 0.41 eV (46% of the mean size) in rev-vdW-DF2, 0.50 (55%) in r²SCAN+rVV10, 0.35 (39%) in optB88-vdW and 0.16 (18%) in RPBE. On average rev-vdW-DF2 put the 7 from the gas 0.56 eV (77%) too low, the 5 splittings on the surface 0.29 eV (31%) too low and the 3 recombinations 0.28 eV (22%) too high. In rev-vdW-DF2, 29 differences between them of over 0.2 eV (0.87 on average) were 58% off, and 86% had the right sign. So rev-vdW-DF2 missed our pass mark (0.2 eV and 25%, with differences under 50% off and 85% right in sign). RPBE met it. Trends between faces are barely tested. No measured case had a halogen, a precursor or a large ligand, or was on Mo or a silicide.", "In all 26 whole reactions that were checked against tabulated enthalpies (of metal halides, carbonyls and RuO₄), all four methods put the way from the gaseous precursor to the film too far uphill, by a mean 1.6 to 1.9 eV a molecule (47% to 57% of the mean size). Their spread doesn't show this error, and how it's shared among the steps is unknown.", "That check is of clean faces. Among spectators only two values were checked, water's binding among O on Ru and CO's barrier to burning among O on Rh (with 0.44 of a layer, against the measured 0.5), and the mean absolute error was 0.18 eV (20% of the mean size) in rev-vdW-DF2, 0.33 (37%) in r²SCAN+rVV10, 0.18 (21%) in optB88-vdW and 0.27 (30%) in RPBE. These are too few for a pass.", "A lower arrangement may exist. A fragment that is no step's reactant has seldom had such a start.", "Of 161 random states and tops on covered faces, a search twice as long from another seed found one lower by over 0.1 eV for 29 (18%), by 1.12 eV at most, and only a higher one for 25. It found one for 1 of the 2 that had none.", "In 14 random cases with no spin in the narrower cells, VASP's r²SCAN+rVV10 gave the saddles' heights over their two ends within 0.008 eV of this program's on average (1.0% of their mean size), and 0.04 eV at worst."], "outcome": "The top is a saddle that was converged on DFT's forces, with a negative curvature along its mode. DFT relaxations from its two sides gave the structures before and after it. Those could stop at 0.05 eV/Å, so either may be a shelf and no true minimum.", "top_above_the_reactants_eV": {"covered": {"rev-vdW-DF2": 0.52, "r²SCAN+rVV10": 0.79, "optB88-vdW": 0.52, "RPBE": 0.34, "range": "0.45 eV, 83% of their mean size (0.27 eV without RPBE)"}, "clean": {"rev-vdW-DF2": 0.35, "r²SCAN+rVV10": 0.48, "optB88-vdW": 0.28, "RPBE": -0.03}}, "top_above_the_products_eV": {"covered": {"rev-vdW-DF2": 0.97, "optB88-vdW": 0.99, "RPBE": 1.22}, "clean": {"rev-vdW-DF2": 0.35, "r²SCAN+rVV10": 0.39, "optB88-vdW": 0.36, "RPBE": 0.44}}, "reaction_energy_eV": {"covered": {"rev-vdW-DF2": -0.45, "optB88-vdW": -0.47, "RPBE": -0.88, "signs": "agree"}, "clean": {"rev-vdW-DF2": 0.0, "r²SCAN+rVV10": 0.09, "optB88-vdW": -0.08, "RPBE": -0.47}}, "rise_of_the_top_from_the_clean_face_eV": {"rev-vdW-DF2": 1.09, "optB88-vdW": 0.98, "RPBE": 1.34, "range": "0.36 eV, 32% of their mean size (0.11 eV without RPBE)", "signs": "agree"}, "rates": {"about": "By transition-state theory, at kT/h over the highest in free energy of the top and the two sides, with no tunnelling, diffusion or count of equivalent paths. Where two fragments meet, a constant is per site, and is to be multiplied by both coverages. The adsorbate's atoms vibrate harmonically on a rigid slab, with imaginary modes and those under 50 cm⁻¹ raised to that, which understates the entropy of what is loosely bound. They leave out the layer's own vibrations and the entropy of its arrangements.", "°C": [200, 300, 400], "forward": {"rev-vdW-DF2_zero_point_change_to_the_top_eV": -0.04, "rev-vdW-DF2_prefactor_over_the_top_at_300_°C_per_s": "1.7e+13", "log10_rate_constant_per_s": {"rev-vdW-DF2": [8.0, 9.0, 9.7], "r²SCAN+rVV10": [5.2, 6.7, 7.7], "optB88-vdW": [8.1, 9.0, 9.7], "RPBE": [10.0, 10.6, 11.1], "range": [4.8, 3.9, 3.4], "range_without_RPBE": [2.9, 2.3, 2.0]}}, "backward": {"rev-vdW-DF2_zero_point_change_to_the_top_eV": -0.03, "rev-vdW-DF2_prefactor_over_the_top_at_300_°C_per_s": "1.5e+12", "log10_rate_constant_per_s": {"rev-vdW-DF2": [2.1, 3.9, 5.1], "r²SCAN+rVV10": [0.1, 2.2, 3.7], "optB88-vdW": [1.9, 3.7, 5.0], "RPBE": [-0.5, 1.7, 3.3], "range": [2.6, 2.2, 1.8], "range_without_RPBE": [2.0, 1.7, 1.4]}}}, "in_rev-vdW-DF2": {"apart": {"Co(CO)(NO)*": "Co to 2 Al and 2 Co; C to 2 Al and 2 Co", "Co(NO)*": "Co to 2 Al and 2 Co; Co to a spectator's O (×4)", "CO*": "C to 1 Co"}, "along_the_path": {"before": {"eV_against_the_top_on_the_structures_mesh": -0.15, "parting_Co1–O3_Å": 2.01, "bonded": "Co to 2 Al and 2 Co; C to 2 Al and 2 Co; Co to a spectator's O"}, "top": {"eV_against_the_top_on_the_structures_mesh": 0.0, "parting_Co1–O3_Å": 2.73, "bonded": "Co to 2 Al and 2 Co; C to 2 Al and 2 Co; Co to a spectator's O"}, "after": {"eV_against_the_top_on_the_structures_mesh": -0.13, "parting_Co1–O3_Å": 3.14, "bonded": "Co to 2 Al and 2 Co; C to 2 Al and 2 Co; Co to a spectator's O"}}, "at_the_top": {"bonds_to_the_slab_Å": {"Co1–Co(s)": [2.44, 2.51], "Co1–Al(s)": [2.53, 2.74], "C2–Co(s)": [1.83, 1.94], "C2–Al(s)": [2.38, 2.39]}, "own_bonds_Å": {"C2–O3": 1.21, "Co1–N4": 1.64}, "bader_charge_e": -0.49, "bader_charges_e": {"Co1": 0.55, "C2": 0.25, "O3": -1.05, "N4": 0.11, "O5": -0.34}, "work_function_eV": {"the_layer_alone": 6.22, "with_it": 5.57}, "moment_of_the_cell_μB": {"the_layer_alone": 3.93, "with_it": 2.54}, "wavenumbers_cm-1": "89i 48 65 126 134 142 194 261 308 361 447 463 614 1641 1835", "sum_of_the_atoms_moments_without_their_signs_μB": {"about": "Some moments are opposed, so a change in the cell's moment may be one of their order.", "the_layer_alone": 4.6, "with_it": 6.5}, "to_the_nearest_spectators_Å": ["Co1–O(l) 1.96", "C2–O(l) 2.85", "Co1–O(l) 3.00"], "structure_Å": "Co1 0.00 0.00 1.45; C2 -1.34 -2.21 0.75; O3 -1.43 -2.27 1.95; N4 0.86 -0.34 2.80; O5 1.60 -0.71 3.62; Al(s) -1.58 1.14 -0.48; Al(s) 1.77 -1.17 0.07; Co(s) 0.82 0.89 -0.67; Co(s) -0.65 -1.24 -0.64; Al(s) 0.37 -3.52 -0.26; Al(s) -3.17 -1.08 -0.29; Co(s) -2.09 -3.37 -0.61; O(l) -0.36 1.79 0.72; O(l) -2.98 -4.53 0.88; O(l) -2.84 0.44 0.59"}}, "notes": ["Co(NO)* is bound differently on the clean face (Co to 2 Al and 2 Co), so the two faces' values are of unlike states.", "Where a top lies below the reactants or the products, the barrier is only the rise to the higher of those."], "doubts": ["Some of these results are doubtful; see the notes after them."], "notes_on_the_results": {"doubts": ["Co(CO)(NO)*, with the layer, moves an atom of the slab by about 1.37 Å, so it doesn't simply lie on the face as that was cut.", "Co(CO)(NO)* has a moment, but r²SCAN+rVV10 would make the whole slab a magnet. So that method ran without spin, and its energy includes rev-vdW-DF2's change with spin, of -0.09 eV.", "Co(CO)(NO)* on the clean face has a ligand that touches its Co only by another atom than the usual C, which is 2.50 Å away.", "Co(CO)(NO)* on the clean face has a moment, but r²SCAN+rVV10 would make the whole slab a magnet. So that method ran without spin, and its energy includes rev-vdW-DF2's change with spin, of -0.01 eV.", "Co(NO)* has a moment, but r²SCAN+rVV10 would make the whole slab a magnet. So that method ran without spin, and its energy includes rev-vdW-DF2's change with spin, of -0.47 eV.", "Co(NO)* has a moment in RPBE that differs from rev-vdW-DF2's by over 2 μB, so that energy may include the slab's own magnetism.", "Co(NO)* on the clean face has a moment, but r²SCAN+rVV10 would make the whole slab a magnet. So that method ran without spin, and its energy includes rev-vdW-DF2's change with spin, of -0.03 eV.", "CO*, with the layer, moves an atom of the slab by about 1.18 Å, so it doesn't simply lie on the face as that was cut.", "CO* has a moment, but r²SCAN+rVV10 would make the whole slab a magnet. So that method ran without spin, and its energy includes rev-vdW-DF2's change with spin, of -0.14 eV.", "The top, with the layer, moves an atom of the slab by about 1.2 Å, so it doesn't simply lie on the face as that was cut.", "The top has a moment, but r²SCAN+rVV10 would make the whole slab a magnet. So that method ran without spin, and its energy includes rev-vdW-DF2's change with spin, of -0.18 eV.", "The top had the program's warning on its electronic state: changed order.", "The layer alone has a moment, but r²SCAN+rVV10 would make the whole slab a magnet. So that method ran without spin, and its energy includes rev-vdW-DF2's change with spin, of -0.05 eV.", "The layer alone has a moment in RPBE that differs from rev-vdW-DF2's by over 2 μB, so that energy may include the slab's own magnetism.", "The clean face's top has a moment, but r²SCAN+rVV10 would make the whole slab a magnet. So that method ran without spin, and its energy includes rev-vdW-DF2's change with spin, of -0.05 eV.", "The clean face's top has a moment in RPBE that differs from rev-vdW-DF2's by over 2 μB, so that energy may include the slab's own magnetism."]}, "run_times": ["a search for a fragment's layers with the learned potential PET-MAD (80 atoms): 2,320 s on 16 vCPUs (AMD EPYC).", "anneals by molecular dynamics, and relaxations with a learned potential, and not DFT (74 atoms): 121 s on one shared H100.", "relaxations with a learned potential, and not DFT (74 atoms): 2 s on one shared H100.", "rev-vdW-DF2 relaxation of a slab in our DFT code, 5 runs (74 atoms): 63 to 88 s each on 16 vCPUs (AMD EPYC, Intel Xeon).", "rev-vdW-DF2 single point on a slab in our DFT code, with a search for lower electronic states, 6 runs (74 to 79 atoms): 21 to 2,024 s each on 16 vCPUs (AMD EPYC, Intel Xeon).", "a search for a fragment's poses with the learned potential PET-MAD (69 atoms): 680 s on 16 vCPUs (AMD EPYC).", "a search for a step's saddles with the learned potential PET-MAD, 2 runs (69 to 79 atoms): 728 to 1,200 s each on 16 vCPUs (AMD EPYC).", "a search for a fragment's poses among spectators with the learned potential PET-MAD (79 atoms): 609 s on 16 vCPUs (Intel Xeon).", "rev-vdW-DF2 search for a saddle and its ends in our DFT code, with the learned potential PET-MAD choosing the steps (79 atoms): 9,112 s on 16 vCPUs (Intel Xeon).", "r²SCAN+rVV10 single point on a slab in our DFT code, with a search for lower electronic states, 2 runs (74 to 79 atoms): 87 to 139 s each on 16 vCPUs (AMD EPYC).", "optB88-vdW single point on a slab in our DFT code, with a search for lower electronic states, 2 runs (74 to 79 atoms): 188 to 273 s each on 16 vCPUs (AMD EPYC).", "RPBE single point on a slab in our DFT code, with a search for lower electronic states, 2 runs (74 to 79 atoms): 222 to 346 s each on 16 vCPUs (AMD EPYC, Intel Xeon).", "rev-vdW-DF2 force constants of an adsorbate by finite differences in our DFT code (79 atoms): 848 s on 16 vCPUs (Intel Xeon)."]}